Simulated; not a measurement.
{"formula": "CrTiF6", "space_group": "I4/mmm", "property": "electric field gradients and quadrupole couplings", "method": {"name": "r²SCAN+U (U = 1 eV on Cr and 1.4 eV on Ti)", "program": "dft", "known_error": "In our tests on 74 crystals, none a known magnet or with a U, 83 quadrupole couplings lay typically 10% from the measured ones, but small ones can be far off, and in four salts with nearly degenerate d orbitals Fe's Mössbauer splittings were mostly 1.6 to 3 times too large."}, "notes": ["The gradients are for atoms at rest. Vzz is the tensor's principal value of largest size. A coupling is the size of eQVzz/h, for the isotope's tabulated quadrupole moment Q (Stone, IAEA, INDC(NDS)-0833, 2021). A site's number counts its element's sites in the structure's order.", "The gradients are those of the magnetic state, whose order, uneven filling of the orbitals or slight distortion can give a site a gradient or an asymmetry that the structure's symmetry forbids. Where it makes a site's atoms differ, the largest is given. An NQR line leaves out the hyperfine field of that order, which would split it.", "The remaining notes are on the crystal's structure and ground state.", "In our tests on five chlorides and bromides, the gap in r²SCAN with a U was up to 1.5 eV too narrow. We have tested no fluoride, whose gap may be several eV too narrow.", "r²SCAN+U can choose the wrong magnetic order, or give one to a crystal that really has none."], "caution": "The crystal's structure or ground state is in some doubt; see the notes after the results.", "structure": {"cell": {"a": 5.491, "c": 8.235}, "sites": [["Cr", "2a", 0, 0, 0], ["Ti", "2b", 0, 0, 0.5], ["F", "4e", 0, 0, 0.2755], ["F", "8h", 0.2563, 0.2563, 0]], "relaxed_in": "r²SCAN+U (U = 1 eV on Cr and 1.4 eV on Ti)", "starting_structure": "a calculated one, made by putting other elements into a structure from the Materials Project or the Crystallography Open Database and relaxing it with the learned potential PET-OMat"}, "values": {"sites": {"Cr": {"Vzz_1e21_V_per_m2": -8.69, "asymmetry": 0.01, "isotope": "53Cr", "quadrupole_coupling_size_MHz": 31.5, "highest_NQR_line_MHz": 15.8}, "Ti": {"Vzz_1e21_V_per_m2": -4.3, "asymmetry": 0.0, "Vzz_axis": "along c (towards a neighbouring F)", "isotope": "49Ti", "quadrupole_coupling_size_MHz": 25.7, "highest_NQR_line_MHz": 5.5}, "F1": {"Vzz_1e21_V_per_m2": 7.02, "asymmetry": 0.0}, "F2": {"Vzz_1e21_V_per_m2": 10.1, "asymmetry": 0.07}}}, "ground_state": {"method": "r²SCAN+U", "program": "dft", "energy_above_hull_meV_per_atom": 78, "magnetic_order": "antiferromagnetic"}, "notes_on_the_results": {"notes": ["The remaining notes are on the crystal's structure and ground state.", "The crystal lies 78 meV per atom above another structure of this formula, one from our own calculations in space group P-1.", "The electrons with a U may settle in several states, and this is the lowest that a search found in this cell."]}, "run_times": {"this_property": ["r²SCAN+U single point with electric field gradients (16 atoms, 216 k-points, spin-polarised): 33 s on 16 vCPUs (Intel Xeon)."]}}